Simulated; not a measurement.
{"material": "amorphous B₀.₉Si₀.₁O₁.₅₅ on GaN", "family": "amorphous insulators on GaN and silicon carbide", "design": {"channel": "GaN", "host": "B", "guest": "Si", "share": 0.1, "nitrogen": 0}, "what": "one periodic stack of amorphous B₀.₉Si₀.₁O₁.₅₅ and GaN(0001), with two interfaces", "formula": "Ga120B48H18N120O91Si5", "method": "Quenched from the melt with the learned potential PET-MAD, and partly relaxed in r²SCAN with the channel's inner planes held. The barriers use this stack's line-up, HSE06 edges for the channel, and dielectric-dependent PBE0 edges for the vibrating glass. The channel is two mirrored halves, whose backs are capped with hydrogen and face each other across a gap.", "check_against_measurements": {"summary": "Barriers for holes were compared with 18 photoemission values from three groups, mostly of simple oxides on GaN. A change of insulator within one group's values was 0.63 eV off, against 1.03 eV for predicting no change, but among the metal oxides alone it was hardly better than predicting no change. Barriers for electrons failed the same check (1.6 eV off, no better than no change), and oxynitrides, the interface's own dipole and the other properties are unchecked.", "properties": {"barrier for holes": {"bar": "missed, with an error in a change of 0.63 eV, where 0.5 was allowed and predicting no change gives 1.03", "least_change_taken_as_resolved": "0.65 eV"}}, "failed": {"barrier for electrons": "an error in a change of 1.63 eV, against a bar of 0.50 and 1.60 for predicting no change"}}, "known_limit": "Against 12 measured cases on GaN and SiC, ten of this method's conduction edges were within about 0.8 eV, as often high as low. MgO's was about 3 eV too low, and that of an oxide of Al and Ti 1.5 eV too high. So a change in the barrier for electrons between insulators was no better than predicting none.", "caveats": ["By our own rule, a cell is partly crystallised if its cations' strongest Bragg peak is over half a perfect crystal's. Glassy ones have 0.15 to 0.4 of it, and some lie between.", "The hybrid's gaps of these glasses can miss those of real films by about 2 eV either way. Silica's is 9.9 eV against a measured 8.9 (Afanas'ev and Stesmans, 2000), and MgO's barriers on GaN are 2.3 eV for holes and 0.1 for electrons, against a measured 1.2 and 2.8 (Supardan and colleagues, 2019)."], "quench_ps": 13.8, "partly_crystallised": false, "strongest_bragg_peak_of_the_cations": 0.126, "barriers_ev": {"electrons": 4.317, "holes": 3.18}, "r2scan_gap_at_one_k_point_ev": 2.409, "largest_force_left_ev_angstrom": 0.163, "structure_from_learned_potential": {"lattice_angstrom": [[9.567, 5.524, 0.0], [-9.567, 5.524, 0.0], [0.0, 0.0, 47.59]], "sites_fractional": [["Ga", 0.0015, 0.4991, 0.5877], ["Ga", 0.1606, 0.8292, 0.59], ["Ga", 0.9905, 0.9898, 0.5896], ["Ga", 0.1735, 0.3399, 0.5883], ["Ga", 0.3344, 0.6691, 0.5861], ["Ga", 0.337, 0.1665, 0.5895], ["Ga", 0.5008, 0.4997, 0.5884], ["Ga", 0.6621, 0.8288, 0.5878], ["Ga", 0.4925, 0.9928, 0.5885], ["Ga", 0.6677, 0.3324, 0.5923], ["Ga", 0.8286, 0.6608, 0.5921], ["Ga", 0.8313, 0.1731, 0.5912], ["N", 0.1649, 0.6661, 0.5749], ["N", 0.3264, 0.9956, 0.5759], ["N", 0.1639, 0.1642, 0.5788], ["N", 0.3364, 0.503, 0.5744], ["N", 0.4985, 0.8326, 0.5738], ["N", 0.5026, 0.3331, 0.5758], ["N", 0.6677, 0.6644, 0.5757], ["N", 0.8283, 0.0032, 0.5767], ["N", 0.6594, 0.1628, 0.5772], ["N", 0.8333, 0.4965, 0.5767], ["N", 0.9937, 0.8263, 0.5759], ["N", 0.0036, 0.3313, 0.576], ["Ga", 0.166, 0.6671, 0.5344], ["Ga", 0.332, 0.9989, 0.5351], ["Ga", 0.1662, 0.1658, 0.5358], ["Ga", 0.3343, 0.5006, 0.534], ["Ga", 0.5002, 0.8337, 0.5339], ["Ga", 0.5012, 0.3333, 0.5352], ["Ga", 0.6676, 0.6662, 0.5351], ["Ga", 0.8325, 0.0009, 0.5354], ["Ga", 0.6657, 0.1667, 0.5358], ["Ga", 0.8325, 0.4996, 0.5356], ["Ga", 0.9987, 0.8314, 0.5353], ["Ga", 0.0001, 0.3325, 0.5349], ["N", 0.0, 0.5, 0.5216], ["N", 0.1667, 0.8333, 0.5216], ["N", 0.0, 0.0, 0.5216], ["N", 0.1667, 0.3333, 0.5216], ["N", 0.3333, 0.6667, 0.5216], ["N", 0.3333, 0.1667, 0.5216], ["N", 0.5, 0.5, 0.5216], ["N", 0.6667, 0.8333, 0.5216], ["N", 0.5, 0.0, 0.5216], ["N", 0.6667, 0.3333, 0.5216], ["N", 0.8333, 0.6667, 0.5216], ["N", 0.8333, 0.1667, 0.5216], ["Ga", 0.0, 0.5, 0.4804], ["Ga", 0.1667, 0.8333, 0.4804], ["Ga", 0.0, 0.0, 0.4804], ["Ga", 0.1667, 0.3333, 0.4804], ["Ga", 0.3333, 0.6667, 0.4804], ["Ga", 0.3333, 0.1667, 0.4804], ["Ga", 0.5, 0.5, 0.4804], ["Ga", 0.6667, 0.8333, 0.4804], ["Ga", 0.5, 0.0, 0.4804], ["Ga", 0.6667, 0.3333, 0.4804], ["Ga", 0.8333, 0.6667, 0.4804], ["Ga", 0.8333, 0.1667, 0.4804], ["N", 0.1667, 0.6667, 0.467], ["N", 0.3333, 1.0, 0.467], ["N", 0.1667, 0.1667, 0.467], ["N", 0.3333, 0.5, 0.467], ["N", 0.5, 0.8333, 0.467], ["N", 0.5, 0.3333, 0.467], ["N", 0.6667, 0.6667, 0.467], ["N", 0.8333, 1.0, 0.467], ["N", 0.6667, 0.1667, 0.467], ["N", 0.8333, 0.5, 0.467], ["N", 0.0, 0.8333, 0.467], ["N", 1.0, 0.3333, 0.467], ["Ga", 0.1667, 0.6667, 0.4259], ["Ga", 0.3333, 1.0, 0.4259], ["Ga", 0.1667, 0.1667, 0.4259], ["Ga", 0.3333, 0.5, 0.4259], ["Ga", 0.5, 0.8333, 0.4259], ["Ga", 0.5, 0.3333, 0.4259], ["Ga", 0.6667, 0.6667, 0.4259], ["Ga", 0.8333, 1.0, 0.4259], ["Ga", 0.6667, 0.1667, 0.4259], ["Ga", 0.8333, 0.5, 0.4259], ["Ga", 0.0, 0.8333, 0.4259], ["Ga", 1.0, 0.3333, 0.4259], ["N", 0.0, 0.5, 0.4124], ["N", 0.1667, 0.8333, 0.4124], ["N", 0.0, 0.0, 0.4124], ["N", 0.1667, 0.3333, 0.4124], ["N", 0.3333, 0.6667, 0.4124], ["N", 0.3333, 0.1667, 0.4124], ["N", 0.5, 0.5, 0.4124], ["N", 0.6667, 0.8333, 0.4124], ["N", 0.5, 0.0, 0.4124], ["N", 0.6667, 0.3333, 0.4124], ["N", 0.8333, 0.6667, 0.4124], ["N", 0.8333, 0.1667, 0.4124], ["Ga", 0.0, 0.5, 0.3713], ["Ga", 0.1667, 0.8333, 0.3713], ["Ga", 0.0, 0.0, 0.3713], ["Ga", 0.1667, 0.3333, 0.3713], ["Ga", 0.3333, 0.6667, 0.3713], ["Ga", 0.3333, 0.1667, 0.3713], ["Ga", 0.5, 0.5, 0.3713], ["Ga", 0.6667, 0.8333, 0.3713], ["Ga", 0.5, 0.0, 0.3713], ["Ga", 0.6667, 0.3333, 0.3713], ["Ga", 0.8333, 0.6667, 0.3713], ["Ga", 0.8333, 0.1667, 0.3713], ["N", 0.1667, 0.6667, 0.3578], ["N", 0.3333, 1.0, 0.3578], ["N", 0.1667, 0.1667, 0.3578], ["N", 0.3333, 0.5, 0.3578], ["N", 0.5, 0.8333, 0.3578], ["N", 0.5, 0.3333, 0.3578], ["N", 0.6667, 0.6667, 0.3578], ["N", 0.8333, 1.0, 0.3578], ["N", 0.6667, 0.1667, 0.3578], ["N", 0.8333, 0.5, 0.3578], ["N", 0.0, 0.8333, 0.3578], ["N", 1.0, 0.3333, 0.3578], ["H", 0.3333, 1.0, 0.3364], ["H", 0.1667, 0.1667, 0.3364], ["H", 0.3333, 0.5, 0.3364], ["H", 0.5, 0.8333, 0.3364], ["H", 0.6667, 0.6667, 0.3364], ["H", 0.6667, 0.1667, 0.3364], ["H", 0.8333, 0.5, 0.3364], ["H", 0.0, 0.8333, 0.3364], ["H", 1.0, 0.3333, 0.3364], ["Ga", 0.9718, 0.4814, 0.9997], ["Ga", 0.1606, 0.8298, 0.9989], ["Ga", 0.9967, 0.9938, 0.0063], ["Ga", 0.1629, 0.3281, 0.9996], ["Ga", 0.3232, 0.6616, 0.9963], ["Ga", 0.341, 0.1677, 0.9991], ["Ga", 0.5037, 0.5072, 0.9989], ["Ga", 0.659, 0.8314, 0.0018], ["Ga", 0.4975, 0.9947, 0.0001], ["Ga", 0.6597, 0.3268, 0.9961], ["Ga", 0.828, 0.6751, 0.0026], ["Ga", 0.829, 0.1642, 0.0007], ["N", 0.1517, 0.6553, 0.0105], ["N", 0.3297, 0.9952, 0.0125], ["N", 0.1667, 0.1626, 0.0136], ["N", 0.3292, 0.4978, 0.0111], ["N", 0.4888, 0.8238, 0.0139], ["N", 0.5002, 0.3404, 0.0133], ["N", 0.6594, 0.6691, 0.0161], ["N", 0.8299, 0.9975, 0.0135], ["N", 0.6609, 0.1641, 0.0136], ["N", 0.8215, 0.5035, 0.0134], ["N", 0.0009, 0.8323, 0.0159], ["N", 0.997, 0.331, 0.0133], ["Ga", 0.1651, 0.665, 0.0531], ["Ga", 0.333, 0.9995, 0.0539], ["Ga", 0.1688, 0.1676, 0.0549], ["Ga", 0.3341, 0.5009, 0.0532], ["Ga", 0.4977, 0.8315, 0.0544], ["Ga", 0.5014, 0.3354, 0.0539], ["Ga", 0.665, 0.6663, 0.0557], ["Ga", 0.8316, 0.9997, 0.0553], ["Ga", 0.6651, 0.1671, 0.0541], ["Ga", 0.8311, 0.4998, 0.0543], ["Ga", 0.0007, 0.8321, 0.0561], ["Ga", 0.0002, 0.3336, 0.0545], ["N", 0.0, 0.5, 0.068], ["N", 0.1667, 0.8333, 0.068], ["N", 0.0, 0.0, 0.068], ["N", 0.1667, 0.3333, 0.068], ["N", 0.3333, 0.6667, 0.068], ["N", 0.3333, 0.1667, 0.068], ["N", 0.5, 0.5, 0.068], ["N", 0.6667, 0.8333, 0.068], ["N", 0.5, 0.0, 0.068], ["N", 0.6667, 0.3333, 0.068], ["N", 0.8333, 0.6667, 0.068], ["N", 0.8333, 0.1667, 0.068], ["Ga", 0.0, 0.5, 0.1091], ["Ga", 0.1667, 0.8333, 0.1091], ["Ga", 0.0, 0.0, 0.1091], ["Ga", 0.1667, 0.3333, 0.1091], ["Ga", 0.3333, 0.6667, 0.1091], ["Ga", 0.3333, 0.1667, 0.1091], ["Ga", 0.5, 0.5, 0.1091], ["Ga", 0.6667, 0.8333, 0.1091], ["Ga", 0.5, 0.0, 0.1091], ["Ga", 0.6667, 0.3333, 0.1091], ["Ga", 0.8333, 0.6667, 0.1091], ["Ga", 0.8333, 0.1667, 0.1091], ["N", 0.1667, 0.6667, 0.1226], ["N", 0.3333, 1.0, 0.1226], ["N", 0.1667, 0.1667, 0.1226], ["N", 0.3333, 0.5, 0.1226], ["N", 0.5, 0.8333, 0.1226], ["N", 0.5, 0.3333, 0.1226], ["N", 0.6667, 0.6667, 0.1226], ["N", 0.8333, 1.0, 0.1226], ["N", 0.6667, 0.1667, 0.1226], ["N", 0.8333, 0.5, 0.1226], ["N", 0.0, 0.8333, 0.1226], ["N", 1.0, 0.3333, 0.1226], ["Ga", 0.1667, 0.6667, 0.1637], ["Ga", 0.3333, 1.0, 0.1637], ["Ga", 0.1667, 0.1667, 0.1637], ["Ga", 0.3333, 0.5, 0.1637], ["Ga", 0.5, 0.8333, 0.1637], ["Ga", 0.5, 0.3333, 0.1637], ["Ga", 0.6667, 0.6667, 0.1637], ["Ga", 0.8333, 1.0, 0.1637], ["Ga", 0.6667, 0.1667, 0.1637], ["Ga", 0.8333, 0.5, 0.1637], ["Ga", 0.0, 0.8333, 0.1637], ["Ga", 1.0, 0.3333, 0.1637], ["N", 0.0, 0.5, 0.1772], ["N", 0.1667, 0.8333, 0.1772], ["N", 0.0, 0.0, 0.1772], ["N", 0.1667, 0.3333, 0.1772], ["N", 0.3333, 0.6667, 0.1772], ["N", 0.3333, 0.1667, 0.1772], ["N", 0.5, 0.5, 0.1772], ["N", 0.6667, 0.8333, 0.1772], ["N", 0.5, 0.0, 0.1772], ["N", 0.6667, 0.3333, 0.1772], ["N", 0.8333, 0.6667, 0.1772], ["N", 0.8333, 0.1667, 0.1772], ["Ga", 0.0, 0.5, 0.2183], ["Ga", 0.1667, 0.8333, 0.2183], ["Ga", 0.0, 0.0, 0.2183], ["Ga", 0.1667, 0.3333, 0.2183], ["Ga", 0.3333, 0.6667, 0.2183], ["Ga", 0.3333, 0.1667, 0.2183], ["Ga", 0.5, 0.5, 0.2183], ["Ga", 0.6667, 0.8333, 0.2183], ["Ga", 0.5, 0.0, 0.2183], ["Ga", 0.6667, 0.3333, 0.2183], ["Ga", 0.8333, 0.6667, 0.2183], ["Ga", 0.8333, 0.1667, 0.2183], ["N", 0.1667, 0.6667, 0.2317], ["N", 0.3333, 1.0, 0.2317], ["N", 0.1667, 0.1667, 0.2317], ["N", 0.3333, 0.5, 0.2317], ["N", 0.5, 0.8333, 0.2317], ["N", 0.5, 0.3333, 0.2317], ["N", 0.6667, 0.6667, 0.2317], ["N", 0.8333, 1.0, 0.2317], ["N", 0.6667, 0.1667, 0.2317], ["N", 0.8333, 0.5, 0.2317], ["N", 0.0, 0.8333, 0.2317], ["N", 1.0, 0.3333, 0.2317], ["H", 0.3333, 1.0, 0.2532], ["H", 0.1667, 0.1667, 0.2532], ["H", 0.3333, 0.5, 0.2532], ["H", 0.5, 0.8333, 0.2532], ["H", 0.6667, 0.6667, 0.2532], ["H", 0.6667, 0.1667, 0.2532], ["H", 0.8333, 0.5, 0.2532], ["H", 0.0, 0.8333, 0.2532], ["H", 1.0, 0.3333, 0.2532], ["B", 0.8455, 0.6335, 0.8118], ["O", 0.3514, 0.4477, 0.6695], ["O", 0.7428, 0.0545, 0.8599], ["O", 0.1751, 0.1152, 0.8299], ["O", 0.2024, 0.5437, 0.6674], ["B", 0.4091, 0.2196, 0.9477], ["O", 0.0178, 0.7656, 0.72], ["O", 0.9593, 0.3055, 0.6608], ["O", 0.3215, 0.4732, 0.7677], ["O", 0.6748, 0.4805, 0.6726], ["Si", 0.1938, 0.1179, 0.7962], ["B", 0.3611, 0.1304, 0.6922], ["B", 0.6612, 0.5278, 0.6981], ["O", 0.5178, 0.6091, 0.8242], ["O", 0.6569, 0.8445, 0.8082], ["O", 0.3013, 0.6697, 0.6259], ["O", 0.6497, 0.4547, 0.722], ["O", 0.7915, 0.6107, 0.8381], ["B", 0.4513, 0.8975, 0.8549], ["O", 0.5531, 0.986, 0.7225], ["B", 0.7839, 0.2456, 0.9522], ["O", 0.8038, 0.3169, 0.7773], ["O", 0.3118, 0.6592, 0.9579], ["O", 0.5361, 0.9989, 0.8365], ["O", 0.8982, 0.104, 0.6334], ["O", 0.5947, 0.7723, 0.6232], ["O", 0.1038, 0.2328, 0.725], ["B", 0.5959, 0.9245, 0.9484], ["O", 0.6389, 0.8323, 0.721], ["O", 0.7534, 0.9001, 0.6595], ["B", 0.5249, 0.0914, 0.72], ["B", 0.8617, 0.4581, 0.7771], ["O", 0.8937, 0.8063, 0.7542], ["O", 0.6395, 0.8296, 0.9596], ["B", 0.6268, 0.7427, 0.8282], ["O", 0.1094, 0.7878, 0.6266], ["Si", 0.092, 0.1164, 0.7032], ["O", 0.1316, 0.2461, 0.8652], ["O", 0.487, 0.209, 0.9684], ["O", 0.7054, 0.2187, 0.9284], ["O", 0.7187, 0.7738, 0.85], ["B", 0.4671, 0.2282, 0.644], ["O", 0.9783, 0.2515, 0.9116], ["O", 0.5159, 0.3023, 0.758], ["O", 0.8138, 0.3654, 0.9687], ["B", 0.2653, 0.4871, 0.6828], ["B", 0.4778, 0.2038, 0.7791], ["Si", 0.2388, 0.6456, 0.928], ["B", 0.5976, 0.3282, 0.7345], ["O", 0.2222, 0.4194, 0.6276], ["O", 0.7516, 0.1689, 0.8164], ["O", 0.2699, 0.8244, 0.6643], ["B", 0.1553, 0.1911, 0.9481], ["O", 0.9467, 0.0579, 0.8431], ["B", 0.3811, 0.665, 0.8748], ["O", 0.3432, 0.5414, 0.8608], ["O", 0.8172, 0.1518, 0.9626], ["B", 0.6236, 0.0928, 0.9153], ["O", 0.031, 0.5649, 0.709], ["O", 0.1022, 0.4883, 0.9249], ["B", 0.8593, 0.047, 0.8648], ["O", 0.9769, 0.7788, 0.9237], ["B", 0.4368, 0.598, 0.7617], ["O", 0.9134, 0.9022, 0.6239], ["B", 0.794, 0.7091, 0.8561], ["Si", 0.3905, 0.8203, 0.646], ["O", 0.8942, 0.0273, 0.8919], ["B", 0.9786, 0.1276, 0.9103], ["O", 0.3919, 0.0612, 0.7123], ["O", 0.0801, 0.9787, 0.7803], ["O", 0.0717, 0.1069, 0.9268], ["O", 0.0419, 0.3987, 0.739], ["O", 0.6253, 0.2275, 0.7245], ["B", 0.1351, 0.7756, 0.6538], ["O", 0.3464, 0.1398, 0.7896], ["B", 0.9673, 0.8472, 0.7292], ["B", 0.3791, 0.2248, 0.8969], ["O", 0.3632, 0.3143, 0.88], ["O", 0.4657, 0.7132, 0.7771], ["O", 0.0187, 0.1339, 0.675], ["B", 0.1301, 0.3675, 0.725], ["B", 0.1935, 0.5341, 0.6384], ["O", 0.3452, 0.6744, 0.9015], ["B", 0.8564, 0.9598, 0.6396], ["O", 0.9181, 0.7693, 0.8027], ["O", 0.461, 0.7805, 0.858], ["B", 0.0928, 0.7919, 0.9368], ["O", 0.9888, 0.9647, 0.7158], ["B", 0.2436, 0.3224, 0.8823], ["O", 0.5341, 0.0909, 0.8955], ["B", 0.9627, 0.85, 0.7792], ["B", 0.088, 0.1398, 0.8459], ["B", 0.6788, 0.0728, 0.8368], ["O", 0.6428, 0.9408, 0.7646], ["O", 0.1744, 0.7474, 0.9236], ["O", 0.4678, 0.9531, 0.6259], ["O", 0.0271, 0.7089, 0.6724], ["B", 0.9574, 0.1826, 0.6576], ["O", 0.8252, 0.7627, 0.9701], ["Si", 0.6874, 0.7068, 0.9508], ["B", 0.0085, 0.5009, 0.7347], ["O", 0.1813, 0.2483, 0.7842], ["B", 0.611, 0.9201, 0.7362], ["O", 0.3555, 0.1614, 0.6275], ["O", 0.2702, 0.1741, 0.9573], ["O", 0.6654, 0.6539, 0.7005], ["O", 0.5053, 0.8064, 0.6652], ["B", 0.6085, 0.6968, 0.7212], ["O", 0.1288, 0.2795, 0.9624], ["O", 0.0495, 0.4927, 0.628], ["O", 0.2433, 0.4689, 0.7107], ["O", 0.4614, 0.2029, 0.6721], ["O", 0.7647, 0.5753, 0.6268], ["O", 0.6027, 0.3314, 0.6326], ["O", 0.8265, 0.3004, 0.6203], ["B", 0.6192, 0.8237, 0.6496], ["O", 0.2862, 0.4271, 0.8177], ["O", 0.5604, 0.5587, 0.9616], ["O", 0.4501, 0.2709, 0.9218], ["B", 0.266, 0.3863, 0.79], ["O", 0.7346, 0.7152, 0.9184], ["O", 0.5665, 0.1658, 0.7906], ["O", 0.3205, 0.0872, 0.8892], ["O", 0.3503, 0.9105, 0.8689], ["B", 0.9372, 0.3641, 0.6374], ["B", 0.1013, 0.374, 0.9145], ["O", 0.2391, 0.1328, 0.6933], ["O", 0.5162, 0.5997, 0.7397], ["O", 0.8756, 0.7407, 0.8792], ["B", 0.0273, 0.6815, 0.7004], ["B", 0.8651, 0.7481, 0.9075], ["O", 0.4604, 0.4644, 0.6261], ["B", 0.351, 0.4436, 0.6408], ["O", 0.2251, 0.3828, 0.9059], ["O", 0.6286, 0.9719, 0.9215], ["B", 0.4002, 0.0265, 0.8853], ["B", 0.6826, 0.4737, 0.6442], ["O", 0.5181, 0.9622, 0.9635], ["O", 0.9504, 0.5369, 0.7562], ["B", 0.3853, 0.5301, 0.8339], ["B", 0.7059, 0.2174, 0.7948], ["O", 0.1291, 0.8524, 0.9625], ["B", 0.5899, 0.8325, 0.7832], ["O", 0.8229, 0.5177, 0.7976]]}, "structure_after_r2scan": {"lattice_angstrom": [[9.567, 5.524, 0.0], [-9.567, 5.524, 0.0], [0.0, 0.0, 47.59]], "sites_fractional": [["Ga", 0.0041, 0.499, 0.5891], ["Ga", 0.1617, 0.8288, 0.5899], ["Ga", 0.9903, 0.9891, 0.5897], ["Ga", 0.1754, 0.3397, 0.5889], ["Ga", 0.3363, 0.6701, 0.5865], ["Ga", 0.3383, 0.166, 0.5898], ["Ga", 0.5022, 0.5004, 0.588], ["Ga", 0.6651, 0.829, 0.5889], ["Ga", 0.4944, 0.9938, 0.5884], ["Ga", 0.6642, 0.3339, 0.591], ["Ga", 0.8323, 0.6659, 0.5935], ["Ga", 0.8324, 0.1752, 0.5892], ["N", 0.1658, 0.665, 0.5753], ["N", 0.3276, 0.9955, 0.5759], ["N", 0.165, 0.1639, 0.5792], ["N", 0.337, 0.5034, 0.5746], ["N", 0.5008, 0.833, 0.5741], ["N", 0.5012, 0.3331, 0.5752], ["N", 0.6702, 0.665, 0.5759], ["N", 0.8294, 0.0051, 0.5768], ["N", 0.6604, 0.166, 0.5768], ["N", 0.8356, 0.4965, 0.5777], ["N", 0.9963, 0.8273, 0.5757], ["N", 0.0071, 0.3341, 0.5757], ["Ga", 0.166, 0.6668, 0.5347], ["Ga", 0.332, 0.9988, 0.5352], ["Ga", 0.1664, 0.1659, 0.536], ["Ga", 0.3342, 0.5007, 0.5342], ["Ga", 0.5005, 0.8336, 0.5341], ["Ga", 0.5007, 0.3332, 0.5348], ["Ga", 0.6681, 0.6665, 0.5353], ["Ga", 0.8324, 0.0008, 0.5354], ["Ga", 0.6653, 0.167, 0.5354], ["Ga", 0.8334, 0.5, 0.5361], ["Ga", 0.9989, 0.8313, 0.5353], ["Ga", 0.0011, 0.3337, 0.5348], ["N", 0.0, 0.5, 0.5216], ["N", 0.1667, 0.8333, 0.5216], ["N", 0.0, 0.0, 0.5216], ["N", 0.1667, 0.3333, 0.5216], ["N", 0.3333, 0.6667, 0.5216], ["N", 0.3333, 0.1667, 0.5216], ["N", 0.5, 0.5, 0.5216], ["N", 0.6667, 0.8333, 0.5216], ["N", 0.5, 0.0, 0.5216], ["N", 0.6667, 0.3333, 0.5216], ["N", 0.8333, 0.6667, 0.5216], ["N", 0.8333, 0.1667, 0.5216], ["Ga", 0.0, 0.5, 0.4804], ["Ga", 0.1667, 0.8333, 0.4804], ["Ga", 0.0, 0.0, 0.4804], ["Ga", 0.1667, 0.3333, 0.4804], ["Ga", 0.3333, 0.6667, 0.4804], ["Ga", 0.3333, 0.1667, 0.4804], ["Ga", 0.5, 0.5, 0.4804], ["Ga", 0.6667, 0.8333, 0.4804], ["Ga", 0.5, 0.0, 0.4804], ["Ga", 0.6667, 0.3333, 0.4804], ["Ga", 0.8333, 0.6667, 0.4804], ["Ga", 0.8333, 0.1667, 0.4804], ["N", 0.1667, 0.6667, 0.467], ["N", 0.3333, 1.0, 0.467], ["N", 0.1667, 0.1667, 0.467], ["N", 0.3333, 0.5, 0.467], ["N", 0.5, 0.8333, 0.467], ["N", 0.5, 0.3333, 0.467], ["N", 0.6667, 0.6667, 0.467], ["N", 0.8333, 1.0, 0.467], ["N", 0.6667, 0.1667, 0.467], ["N", 0.8333, 0.5, 0.467], ["N", 0.0, 0.8333, 0.467], ["N", 1.0, 0.3333, 0.467], ["Ga", 0.1667, 0.6667, 0.4259], ["Ga", 0.3333, 1.0, 0.4259], ["Ga", 0.1667, 0.1667, 0.4259], ["Ga", 0.3333, 0.5, 0.4259], ["Ga", 0.5, 0.8333, 0.4259], ["Ga", 0.5, 0.3333, 0.4259], ["Ga", 0.6667, 0.6667, 0.4259], ["Ga", 0.8333, 1.0, 0.4259], ["Ga", 0.6667, 0.1667, 0.4259], ["Ga", 0.8333, 0.5, 0.4259], ["Ga", 0.0, 0.8333, 0.4259], ["Ga", 1.0, 0.3333, 0.4259], ["N", 0.0, 0.5, 0.4124], ["N", 0.1667, 0.8333, 0.4124], ["N", 0.0, 0.0, 0.4124], ["N", 0.1667, 0.3333, 0.4124], ["N", 0.3333, 0.6667, 0.4124], ["N", 0.3333, 0.1667, 0.4124], ["N", 0.5, 0.5, 0.4124], ["N", 0.6667, 0.8333, 0.4124], ["N", 0.5, 0.0, 0.4124], ["N", 0.6667, 0.3333, 0.4124], ["N", 0.8333, 0.6667, 0.4124], ["N", 0.8333, 0.1667, 0.4124], ["Ga", 0.0, 0.5, 0.3713], ["Ga", 0.1667, 0.8333, 0.3713], ["Ga", 0.0, 0.0, 0.3713], ["Ga", 0.1667, 0.3333, 0.3713], ["Ga", 0.3333, 0.6667, 0.3713], ["Ga", 0.3333, 0.1667, 0.3713], ["Ga", 0.5, 0.5, 0.3713], ["Ga", 0.6667, 0.8333, 0.3713], ["Ga", 0.5, 0.0, 0.3713], ["Ga", 0.6667, 0.3333, 0.3713], ["Ga", 0.8333, 0.6667, 0.3713], ["Ga", 0.8333, 0.1667, 0.3713], ["N", 0.1667, 0.6667, 0.3578], ["N", 0.3333, 1.0, 0.3578], ["N", 0.1667, 0.1667, 0.3578], ["N", 0.3333, 0.5, 0.3578], ["N", 0.5, 0.8333, 0.3578], ["N", 0.5, 0.3333, 0.3578], ["N", 0.6667, 0.6667, 0.3578], ["N", 0.8333, 1.0, 0.3578], ["N", 0.6667, 0.1667, 0.3578], ["N", 0.8333, 0.5, 0.3578], ["N", 0.0, 0.8333, 0.3578], ["N", 1.0, 0.3333, 0.3578], ["H", 0.3333, 1.0, 0.3364], ["H", 0.1667, 0.1667, 0.3364], ["H", 0.3333, 0.5, 0.3364], ["H", 0.5, 0.8333, 0.3364], ["H", 0.6667, 0.6667, 0.3364], ["H", 0.6667, 0.1667, 0.3364], ["H", 0.8333, 0.5, 0.3364], ["H", 0.0, 0.8333, 0.3364], ["H", 1.0, 0.3333, 0.3364], ["Ga", 0.9899, 0.4899, 0.9984], ["Ga", 0.1671, 0.834, 0.9985], ["Ga", 0.9951, 0.9908, 0.0049], ["Ga", 0.1694, 0.3322, 0.9999], ["Ga", 0.3294, 0.6669, 0.9961], ["Ga", 0.3377, 0.1704, 0.0012], ["Ga", 0.5069, 0.5117, 0.9987], ["Ga", 0.6638, 0.8342, 0.0014], ["Ga", 0.5079, 0.0016, 0.9992], ["Ga", 0.6611, 0.3317, 0.9998], ["Ga", 0.8322, 0.6753, 0.0023], ["Ga", 0.8391, 0.1714, 0.0017], ["N", 0.1605, 0.6625, 0.011], ["N", 0.3385, 0.002, 0.0117], ["N", 0.1648, 0.1608, 0.0134], ["N", 0.3349, 0.5036, 0.0116], ["N", 0.4949, 0.8293, 0.0133], ["N", 0.498, 0.3407, 0.0139], ["N", 0.6645, 0.6713, 0.0161], ["N", 0.8323, 0.9993, 0.0138], ["N", 0.6701, 0.1702, 0.014], ["N", 0.828, 0.5027, 0.0124], ["N", 0.0053, 0.8329, 0.0156], ["N", 0.0076, 0.336, 0.0146], ["Ga", 0.1659, 0.6655, 0.053], ["Ga", 0.3342, 0.9998, 0.0537], ["Ga", 0.1672, 0.167, 0.0549], ["Ga", 0.3346, 0.5018, 0.0533], ["Ga", 0.4983, 0.8319, 0.0541], ["Ga", 0.5004, 0.3356, 0.0545], ["Ga", 0.6656, 0.6666, 0.0557], ["Ga", 0.8321, 0.9997, 0.0553], ["Ga", 0.6665, 0.1671, 0.0545], ["Ga", 0.8326, 0.5, 0.0539], ["Ga", 0.0011, 0.8324, 0.0558], ["Ga", 0.0017, 0.3346, 0.0548], ["N", 0.0, 0.5, 0.068], ["N", 0.1667, 0.8333, 0.068], ["N", 0.0, 0.0, 0.068], ["N", 0.1667, 0.3333, 0.068], ["N", 0.3333, 0.6667, 0.068], ["N", 0.3333, 0.1667, 0.068], ["N", 0.5, 0.5, 0.068], ["N", 0.6667, 0.8333, 0.068], ["N", 0.5, 0.0, 0.068], ["N", 0.6667, 0.3333, 0.068], ["N", 0.8333, 0.6667, 0.068], ["N", 0.8333, 0.1667, 0.068], ["Ga", 0.0, 0.5, 0.1091], ["Ga", 0.1667, 0.8333, 0.1091], ["Ga", 0.0, 0.0, 0.1091], ["Ga", 0.1667, 0.3333, 0.1091], ["Ga", 0.3333, 0.6667, 0.1091], ["Ga", 0.3333, 0.1667, 0.1091], ["Ga", 0.5, 0.5, 0.1091], ["Ga", 0.6667, 0.8333, 0.1091], ["Ga", 0.5, 0.0, 0.1091], ["Ga", 0.6667, 0.3333, 0.1091], ["Ga", 0.8333, 0.6667, 0.1091], ["Ga", 0.8333, 0.1667, 0.1091], ["N", 0.1667, 0.6667, 0.1226], ["N", 0.3333, 1.0, 0.1226], ["N", 0.1667, 0.1667, 0.1226], ["N", 0.3333, 0.5, 0.1226], ["N", 0.5, 0.8333, 0.1226], ["N", 0.5, 0.3333, 0.1226], ["N", 0.6667, 0.6667, 0.1226], ["N", 0.8333, 1.0, 0.1226], ["N", 0.6667, 0.1667, 0.1226], ["N", 0.8333, 0.5, 0.1226], ["N", 0.0, 0.8333, 0.1226], ["N", 1.0, 0.3333, 0.1226], ["Ga", 0.1667, 0.6667, 0.1637], ["Ga", 0.3333, 1.0, 0.1637], ["Ga", 0.1667, 0.1667, 0.1637], ["Ga", 0.3333, 0.5, 0.1637], ["Ga", 0.5, 0.8333, 0.1637], ["Ga", 0.5, 0.3333, 0.1637], ["Ga", 0.6667, 0.6667, 0.1637], ["Ga", 0.8333, 1.0, 0.1637], ["Ga", 0.6667, 0.1667, 0.1637], ["Ga", 0.8333, 0.5, 0.1637], ["Ga", 0.0, 0.8333, 0.1637], ["Ga", 1.0, 0.3333, 0.1637], ["N", 0.0, 0.5, 0.1772], ["N", 0.1667, 0.8333, 0.1772], ["N", 0.0, 0.0, 0.1772], ["N", 0.1667, 0.3333, 0.1772], ["N", 0.3333, 0.6667, 0.1772], ["N", 0.3333, 0.1667, 0.1772], ["N", 0.5, 0.5, 0.1772], ["N", 0.6667, 0.8333, 0.1772], ["N", 0.5, 0.0, 0.1772], ["N", 0.6667, 0.3333, 0.1772], ["N", 0.8333, 0.6667, 0.1772], ["N", 0.8333, 0.1667, 0.1772], ["Ga", 0.0, 0.5, 0.2183], ["Ga", 0.1667, 0.8333, 0.2183], ["Ga", 0.0, 0.0, 0.2183], ["Ga", 0.1667, 0.3333, 0.2183], ["Ga", 0.3333, 0.6667, 0.2183], ["Ga", 0.3333, 0.1667, 0.2183], ["Ga", 0.5, 0.5, 0.2183], ["Ga", 0.6667, 0.8333, 0.2183], ["Ga", 0.5, 0.0, 0.2183], ["Ga", 0.6667, 0.3333, 0.2183], ["Ga", 0.8333, 0.6667, 0.2183], ["Ga", 0.8333, 0.1667, 0.2183], ["N", 0.1667, 0.6667, 0.2317], ["N", 0.3333, 1.0, 0.2317], ["N", 0.1667, 0.1667, 0.2317], ["N", 0.3333, 0.5, 0.2317], ["N", 0.5, 0.8333, 0.2317], ["N", 0.5, 0.3333, 0.2317], ["N", 0.6667, 0.6667, 0.2317], ["N", 0.8333, 1.0, 0.2317], ["N", 0.6667, 0.1667, 0.2317], ["N", 0.8333, 0.5, 0.2317], ["N", 0.0, 0.8333, 0.2317], ["N", 1.0, 0.3333, 0.2317], ["H", 0.3333, 1.0, 0.2532], ["H", 0.1667, 0.1667, 0.2532], ["H", 0.3333, 0.5, 0.2532], ["H", 0.5, 0.8333, 0.2532], ["H", 0.6667, 0.6667, 0.2532], ["H", 0.6667, 0.1667, 0.2532], ["H", 0.8333, 0.5, 0.2532], ["H", 0.0, 0.8333, 0.2532], ["H", 1.0, 0.3333, 0.2532], ["B", 0.8947, 0.6372, 0.816], ["O", 0.3792, 0.4774, 0.669], ["O", 0.8227, 0.0676, 0.8631], ["O", 0.2633, 0.1502, 0.8332], ["O", 0.2089, 0.5469, 0.6684], ["B", 0.4858, 0.2716, 0.9488], ["O", 0.0653, 0.8319, 0.7138], ["O", 0.9829, 0.2948, 0.6636], ["O", 0.3601, 0.4773, 0.7685], ["O", 0.6853, 0.4747, 0.673], ["Si", 0.2743, 0.1341, 0.7997], ["B", 0.3873, 0.1459, 0.6935], ["B", 0.69, 0.5326, 0.6986], ["O", 0.5293, 0.6189, 0.8247], ["O", 0.6761, 0.8516, 0.8079], ["O", 0.2987, 0.6689, 0.6262], ["O", 0.699, 0.4697, 0.7226], ["O", 0.8049, 0.6176, 0.8371], ["B", 0.5169, 0.9313, 0.859], ["O", 0.5732, 0.9912, 0.722], ["B", 0.8662, 0.2915, 0.9514], ["O", 0.8848, 0.3358, 0.7814], ["O", 0.3241, 0.6773, 0.9578], ["O", 0.6168, 0.0306, 0.8422], ["O", 0.9648, 0.0971, 0.6407], ["O", 0.5909, 0.7693, 0.6236], ["O", 0.1778, 0.2961, 0.7271], ["B", 0.6267, 0.9538, 0.9478], ["O", 0.6542, 0.8324, 0.7201], ["O", 0.7549, 0.9108, 0.6586], ["B", 0.5529, 0.1022, 0.7201], ["B", 0.9221, 0.4731, 0.7822], ["O", 0.9822, 0.8193, 0.7604], ["O", 0.6544, 0.8461, 0.9589], ["B", 0.6416, 0.7503, 0.8283], ["O", 0.1048, 0.7816, 0.6262], ["Si", 0.1391, 0.1533, 0.7115], ["O", 0.1983, 0.2633, 0.8683], ["O", 0.5866, 0.2762, 0.9647], ["O", 0.8006, 0.2687, 0.9258], ["O", 0.7343, 0.7791, 0.8499], ["B", 0.4803, 0.229, 0.6436], ["O", 0.0398, 0.2551, 0.9131], ["O", 0.6094, 0.3349, 0.7633], ["O", 0.9176, 0.4205, 0.9637], ["B", 0.2987, 0.5207, 0.6831], ["B", 0.5645, 0.2333, 0.7838], ["Si", 0.2534, 0.6563, 0.9272], ["B", 0.6558, 0.3465, 0.7363], ["O", 0.233, 0.4229, 0.6285], ["O", 0.8329, 0.1823, 0.8197], ["O", 0.2702, 0.8287, 0.6637], ["B", 0.2253, 0.2189, 0.9498], ["O", 0.0261, 0.0669, 0.8459], ["B", 0.3997, 0.6848, 0.8744], ["O", 0.3481, 0.5605, 0.8595], ["O", 0.8624, 0.1784, 0.9643], ["B", 0.7015, 0.1453, 0.9149], ["O", 0.0742, 0.616, 0.714], ["O", 0.1337, 0.493, 0.9231], ["B", 0.9375, 0.0566, 0.8674], ["O", 0.9847, 0.7898, 0.9246], ["B", 0.4717, 0.6059, 0.7631], ["O", 0.8873, 0.8803, 0.6209], ["B", 0.8061, 0.7116, 0.856], ["Si", 0.3904, 0.8213, 0.6459], ["O", 0.9705, 0.0328, 0.8943], ["B", 0.0524, 0.1387, 0.912], ["O", 0.4212, 0.0811, 0.7141], ["O", 0.1688, 0.9803, 0.7885], ["O", 0.1515, 0.1289, 0.9287], ["O", 0.1092, 0.4562, 0.7418], ["O", 0.6601, 0.2355, 0.7242], ["B", 0.1339, 0.7742, 0.6535], ["O", 0.4297, 0.1674, 0.7924], ["B", 0.0399, 0.8923, 0.7361], ["B", 0.4568, 0.2871, 0.896], ["O", 0.4422, 0.3806, 0.8795], ["O", 0.4863, 0.7213, 0.7764], ["O", 0.0226, 0.1297, 0.6882], ["B", 0.1978, 0.4276, 0.7272], ["B", 0.1956, 0.5308, 0.6393], ["O", 0.3647, 0.6976, 0.901], ["B", 0.8673, 0.9544, 0.6409], ["O", 0.9928, 0.7703, 0.8085], ["O", 0.4944, 0.7986, 0.8588], ["B", 0.1008, 0.797, 0.9365], ["O", 0.0676, 0.0266, 0.7337], ["B", 0.3099, 0.3605, 0.8835], ["O", 0.6194, 0.1593, 0.8953], ["B", 0.0467, 0.8567, 0.786], ["B", 0.1661, 0.1601, 0.8488], ["B", 0.7583, 0.0915, 0.8409], ["O", 0.6657, 0.9465, 0.7637], ["O", 0.1724, 0.7429, 0.9228], ["O", 0.4682, 0.9525, 0.6255], ["O", 0.0306, 0.7068, 0.6729], ["B", 0.9886, 0.1743, 0.665], ["O", 0.8321, 0.7726, 0.9707], ["Si", 0.6963, 0.7191, 0.9506], ["B", 0.06, 0.5465, 0.7386], ["O", 0.2447, 0.2494, 0.7851], ["B", 0.6306, 0.9236, 0.7353], ["O", 0.3673, 0.1635, 0.6274], ["O", 0.345, 0.2099, 0.9607], ["O", 0.6884, 0.656, 0.7008], ["O", 0.5062, 0.8104, 0.6653], ["B", 0.6371, 0.7015, 0.7221], ["O", 0.1917, 0.3049, 0.9627], ["O", 0.0483, 0.4756, 0.6292], ["O", 0.304, 0.531, 0.7115], ["O", 0.4793, 0.2022, 0.6714], ["O", 0.7747, 0.5802, 0.6281], ["O", 0.6157, 0.3331, 0.6318], ["O", 0.8366, 0.2603, 0.6236], ["B", 0.6198, 0.8273, 0.6494], ["O", 0.3018, 0.4324, 0.8177], ["O", 0.5668, 0.5733, 0.9619], ["O", 0.5031, 0.3231, 0.9227], ["B", 0.3034, 0.3884, 0.7907], ["O", 0.7439, 0.7238, 0.9185], ["O", 0.649, 0.1939, 0.7968], ["O", 0.4097, 0.1551, 0.8861], ["O", 0.4291, 0.9607, 0.8737], ["B", 0.9492, 0.3384, 0.6394], ["B", 0.1519, 0.3869, 0.9149], ["O", 0.2721, 0.1602, 0.6955], ["O", 0.5649, 0.6115, 0.7435], ["O", 0.8832, 0.7369, 0.8796], ["B", 0.0568, 0.7166, 0.7014], ["B", 0.8738, 0.7534, 0.9076], ["O", 0.4672, 0.4602, 0.6255], ["B", 0.3647, 0.4531, 0.6407], ["O", 0.2836, 0.4126, 0.9073], ["O", 0.6789, 0.013, 0.9224], ["B", 0.4861, 0.0901, 0.8854], ["B", 0.6952, 0.4741, 0.6447], ["O", 0.5466, 0.9897, 0.9626], ["O", 0.9907, 0.5628, 0.7607], ["B", 0.3954, 0.5415, 0.8336], ["B", 0.7877, 0.2371, 0.7992], ["O", 0.144, 0.8609, 0.962], ["B", 0.6107, 0.8407, 0.7828], ["O", 0.8822, 0.5173, 0.8052]]}, "definitions": "The barrier for holes is the channel's valence edge less the insulator's, and that for electrons is the insulator's conduction edge less the channel's. By our own rule, the glass's valence edge passes over one filled level for every 20 anions, which in oxides usually puts it 0.2 to 0.7 eV under the highest, and with nitrogen can put it further. Its conduction edge passes over up to as many empty levels that are spread over fewer than ten atoms.", "run_times": ["r²SCAN and HSE06 on the channel's crystal (4 atoms): 11 s on 16 vCPUs (Intel Xeon).", "melt, quench and vibrations of the glass with PET-MAD, 6 runs (130 atoms): 2,673 to 3,858 s each on 4 vCPUs (AMD EPYC).", "r²SCAN relaxation of the glass in the DFT code, 6 runs (130 atoms): 301 to 851 s each on 16 vCPUs (AMD EPYC).", "levels of the glass in the DFT code, once with HSE06 and twice with dielectric-dependent PBE0, 6 runs (130 atoms): 257 to 444 s each on 16 vCPUs (AMD EPYC).", "melt and quench of the insulator on the channel with PET-MAD, 10 runs (312 atoms): 668 to 2,491 s each on 16 vCPUs (AMD EPYC, Intel Xeon).", "r²SCAN relaxation of the stack in the DFT code, 10 runs (402 atoms): 448 to 689 s each on 16 vCPUs (AMD EPYC, Intel Xeon)."]}